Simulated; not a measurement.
{"material": "amorphous Sn₇₁Zr₂₉ oxide", "nominal_atomic_percent": {"O": 66.67, "Sn": 23.67, "Zr": 9.67}, "how_its_cells_were_made": "The learned potential PET-MAD-S 1.6 cooled 6 melts of about 102 atoms (starting temperature 3700 to 4300 K) at 81 to 280 K/ps, with its pressure corrected to DFT's, to 45% of their starting temperature, and then to 300 K in a few ps. VASP, in r²SCAN+rVV10 without spin, then relaxed each glass's atoms and volume at 0 K. Springs kept the hot anions from pairing. So fast a quench leaves more disorder than a real glass has, and the composition may really crystallise or unmix.", "cell": "Number 6 of 6. One cell's values scatter about the glass's.", "atoms_in_the_cell": {"O": 68, "Sn": 24, "Zr": 10}, "structure": {"method": "A learned potential's quench, last relaxed in r²SCAN+rVV10 by our DFT code.", "cubic_cell_side_angstrom": 10.835, "positions_angstrom": {"O": [[4.06, 6.84, 4.8], [2.11, 7.45, 0.76], [2.27, 6.25, 6.39], [5.81, 0.16, 10.65], [7.56, 7.22, 8.03], [5.38, 7.86, 9.86], [4.03, 5.95, 2.22], [6.08, 5.61, 5.78], [2.85, 1.61, 4.06], [9.14, 3.89, 0.91], [4.84, 5.11, 10.45], [7.17, 10.5, 5.76], [10.61, 8.87, 10.14], [1.76, 5.49, 9.03], [5.91, 1.19, 2.38], [0.77, 10.1, 1.78], [4.89, 8.82, 1.52], [0.05, 10.79, 3.96], [6.22, 1.14, 7.58], [10.28, 3.56, 9.45], [3.18, 0.54, 1.77], [2.13, 10.2, 10.41], [3.45, 3.84, 7.4], [7.35, 2.25, 10.73], [5.01, 0.48, 4.74], [10.0, 2.41, 2.87], [8.35, 2.39, 8.07], [7.27, 5.33, 0.12], [6.18, 3.0, 5.0], [9.26, 5.4, 3.23], [0.8, 3.36, 7.18], [1.16, 1.35, 9.19], [3.18, 1.07, 6.93], [0.42, 8.33, 5.49], [10.41, 6.76, 8.4], [7.01, 3.77, 2.58], [3.6, 3.88, 4.81], [3.92, 2.38, 10.02], [8.64, 3.58, 5.23], [5.66, 8.78, 7.03], [9.54, 1.15, 6.26], [8.3, 6.72, 5.18], [8.98, 9.14, 4.47], [7.49, 9.62, 2.08], [10.65, 5.95, 0.38], [4.44, 3.22, 1.92], [3.1, 8.74, 3.33], [6.13, 8.63, 4.31], [0.8, 2.51, 4.78], [9.74, 7.79, 2.37], [2.21, 4.45, 0.4], [0.65, 10.75, 7.21], [10.67, 5.44, 5.5], [8.08, 7.71, 0.08], [9.31, 0.42, 1.22], [9.49, 0.58, 9.38], [6.54, 6.29, 2.65], [0.83, 1.88, 0.94], [0.9, 4.24, 2.56], [6.99, 4.51, 8.46], [9.05, 9.14, 7.1], [4.18, 10.2, 8.58], [7.52, 9.7, 9.44], [4.52, 6.2, 8.03], [2.17, 8.3, 8.68], [3.2, 9.15, 6.41], [1.26, 6.78, 3.59], [8.0, 1.11, 3.83]], "Sn": [[6.5, 9.1, 0.3], [5.63, 4.84, 1.47], [9.58, 9.79, 2.58], [10.26, 10.14, 5.78], [6.59, 10.49, 3.72], [2.35, 7.89, 5.06], [4.61, 1.46, 0.76], [10.41, 1.85, 8.0], [4.1, 8.19, 8.19], [0.69, 5.43, 7.32], [4.71, 2.34, 3.8], [10.37, 3.9, 4.18], [4.93, 7.57, 3.15], [10.1, 7.09, 4.31], [6.27, 6.17, 9.2], [0.3, 3.77, 0.52], [0.98, 7.21, 9.91], [8.27, 3.77, 9.74], [4.89, 10.67, 6.65], [2.05, 5.82, 2.0], [2.25, 10.62, 8.37], [2.41, 2.63, 5.97], [7.34, 0.83, 9.25], [4.16, 5.33, 6.16]], "Zr": [[7.61, 1.78, 5.97], [1.15, 1.36, 2.96], [2.71, 9.44, 1.41], [3.38, 4.18, 9.46], [9.0, 8.34, 8.94], [8.84, 6.19, 1.31], [7.32, 4.92, 4.46], [7.39, 8.32, 6.09], [8.2, 2.12, 2.02], [0.19, 0.15, 10.72]]}}, "density": {"method": "The volume that VASP's r²SCAN+rVV10 gave after the learned potential's quench.", "known_error": "It was 4% from the measured density (root mean square) in 45 oxide glasses and dense films.", "g_per_cm3": 6.33}, "thermal_conductivity": {"method": "Calculated by the harmonic theory of Allen and Feldman, in r²SCAN+rVV10 without spin, by our plane-wave PAW DFT code. That relaxed the cell's atoms again at its volume, to 0.003 eV/Å, and found its force constants by perturbation theory, at 500 eV and Γ. They were interpolated to 4×4×4 wavevectors, with the long-ranged forces of the Born charges. A mode's diffusivity sums its couplings to the others by the heat flux, and we gave that sum's delta function a Gaussian's standard deviation of 1.1 meV, which is four spacings of the lower half of the modes. The modes have Bose–Einstein statistics, and the structure is frozen at every temperature. Anharmonicity, the long free paths of sound waves, any electrons' heat and a film's interfaces are left out.", "known_error": "It usually reads low, and it failed its check on films. For about 55 bulk oxide glasses at room temperature, it gave a median 0.8 of the measured value, and 0.65 to 1.1 for eight in ten. About a quarter of those were measured as diffusivities, which we multiplied by our own heat capacities. For 19 oxide and nitride films the median was 0.8 too, but that range was 0.5 to 1.6, and it predicted the changes between one laboratory's films no better than assuming none. In–Zn and In–Ga–Zn oxides read 0.45 to 0.75, and no oxide of Hf or Zr could be checked. Other temperatures are nearly unchecked, and the cold values can be much lower still, as Si₃N₄'s was at 100 K.", "at_300_k_w_per_m_k": 0.952, "along_x_y_and_z_at_300_k_w_per_m_k": [0.971, 0.912, 0.973], "by_temperature_w_per_m_k": {"100 K": 0.47, "150 K": 0.658, "200 K": 0.792, "250 K": 0.886, "300 K": 0.952, "400 K": 1.03, "500 K": 1.08, "600 K": 1.1}}, "dielectric_response": {"method": "Perturbation theory in r²SCAN+rVV10 by our DFT code, on a shifted 2×2×2 mesh, with the ions' part from the harmonic modes at Γ. One soft mode can dominate that part in a cell.", "known_error": "These weren't themselves checked against measurements. In 356 oxide cells both constants were a median 2% above those of a method in VASP, whose static constant erred by about 25% against measured oxides. That one was 1.6 to 1.8 times too high for five of nine films with much La or Zr, and only 0.4 to 0.6 of the four highest measured constants, those of Nb₂O₅, SrTa₂O₆, LaLuO₃ and a bismuth borate.", "electronic_dielectric_constant": 4.41, "static_dielectric_constant": 16.6, "mean_born_charges_e": {"O": -2.25, "Sn": 4.23, "Zr": 5.15}}, "notes_on_the_results": {"remarks": ["1 of the 6 melts showed Bragg peaks at first, and ended amorphous only when cooled again, faster."]}, "run_times": ["r²SCAN+rVV10 relaxation, perturbation theory with a field and Allen–Feldman sums in our DFT code (102 atoms): 533 s on 16 vCPUs (AMD EPYC)."]}